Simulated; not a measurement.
{"formula": "AgIn7", "space_group": "Fm-3m", "property": "plasma frequency and Fermi velocity", "method": {"name": "r²SCAN", "program": "The DFT code and BoltzTraP2 26.3.1", "known_error": "In our tests on 28 metals, its plasma frequencies missed the measured ones by 13% in the median and were mostly too high, most of all in the magnets Fe and FeSn, at 1.7 and 2.6 times the measured."}, "notes": ["BoltzTraP2 interpolated the bands from 12341 irreducible k-points. The sums over the Fermi surface are at 300 K, without spin–orbit coupling. The plasma frequency is Drude's, unscreened. All electrons are taken to have one mean free path λ, which isn't calculated. Correlations that make electrons heavier are left out."], "values": {"plasma_frequency_eV": 8.64, "rms_fermi_velocity_1e5_m_per_s": 13.3, "resistivity_times_mean_free_path_1e-16_ohm_m2": 9.17}, "structure": {"cell": {"a": 9.278}, "sites": [["Ag", "4a", 0, 0, 0], ["In", "4b", 0.5, 0.5, 0.5], ["In", "24d", 0, 0.25, 0.25]], "relaxed_in": "r²SCAN", "starting_structure": "a calculated one from the Alexandria database"}, "ground_state": {"method": "r²SCAN", "program": "dft", "energy_above_hull_meV_per_atom": 69, "magnetic_order": "none"}, "notes_on_the_results": {"notes": ["On their own k-mesh, these sums have 0.40 states per eV and atom at the Fermi level."]}, "run_times": {"this_property": ["r²SCAN single point with band energies, 3 runs (8 atoms, 6×6×6 k-mesh): from 9 s (bands at 20 k-points) to 18 s (bands at 104 k-points) on 4 vCPUs (AMD EPYC), summing to 40 s.", "r²SCAN single point with band energies, 20 runs (8 atoms, 6×6×6 k-mesh): from 10 s (bands at 249 k-points) to 45 s (bands at 1,763 k-points) on 16 vCPUs (AMD EPYC), summing to 8.5 min.", "BoltzTraP2, band interpolation and Boltzmann transport, 6 runs (8 atoms, 8 bands): from 11 s (104 irreducible k-points) to 41 s (1,661 irreducible k-points) on 4 vCPUs (AMD EPYC), summing to 1.9 min.", "BoltzTraP2, band interpolation and Boltzmann transport, 2 runs (8 atoms, 8 bands): 3.5 min (4,495 irreducible k-points) and 27 min (12,341 irreducible k-points) on 32 vCPUs (Intel Xeon).", "Together these used 19 vCPU-hours."]}}